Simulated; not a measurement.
{"formula": "MgRh2O4", "space_group": "Fd-3m", "property": "Seebeck coefficient against doping and temperature", "of": {"carriers": "holes"}, "method": {"name": "Boltzmann equation at a constant relaxation time, on HSE06's bands with spin–orbit coupling, as our own script fitted them to its levels and r²SCAN's", "program": "The DFT code and BoltzTraP2 26.3.1"}, "notes": ["BoltzTraP2 interpolated the bands from 51 k-points that symmetry leaves distinct, and misses further points near the edges by about 1 meV.", "Each mass is that of one parabolic band with as many holes and the same conductivity or Seebeck coefficient.", "While one sign of carrier conducts, the coefficient depends on how the relaxation time changes with energy, and not on its length. The second set of values has scattering in proportion to the density of states, which in doped crystals missed measurements by more, nearly always falling short, and sometimes had the wrong sign.", "Doping only moves the Fermi level in the static crystal's bands, which is crude at 10²¹ per cm³. Phonon drag and polarons are left out, and whether the crystal can be so doped or so heated isn't calculated.", "The remaining notes are on the crystal's structure and ground state.", "In our tests on compounds of Rh, Ir, Pd, Pt or Au with oxygen or a halogen, the gap in r²SCAN was typically 30 to 50% narrower than HSE06's, which may itself be too wide."], "caution": "Some of these results are doubtful; see the notes after them.", "structure": {"origin_choice": 2, "cell": {"a": 8.548}, "sites": [["Mg", "8a", 0.125, 0.125, 0.125], ["Rh", "16d", 0.5, 0.5, 0.5], ["O", "32e", 0.26, 0.26, 0.26]], "relaxed_in": "r²SCAN", "starting_structure": "a measured one from the Crystallography Open Database"}, "values": {"net_doping_per_cm3": [1e+18, 1e+19, 1e+20, 1e+21], "seebeck_coefficient_microvolt_per_K": {"300 K": [759, 561, 364, 175], "600 K": [842, 644, 445, 250], "900 K": [882, 684, 486, 288]}, "seebeck_coefficient_with_scattering_by_density_of_states_microvolt_per_K": {"300 K": [695, 497, 300, 115], "600 K": [788, 590, 392, 198], "900 K": [844, 646, 448, 252]}, "conductivity_over_relaxation_time_1e18_per_ohm_m_s": {"300 K": [0.0085, 0.085, 0.84, 7.6], "600 K": [0.0052, 0.052, 0.52, 4.9], "900 K": [0.0037, 0.037, 0.37, 3.5]}, "fermi_level_below_the_valence_band_top_eV": {"300 K": [-0.17, -0.11, -0.05, 0.02], "600 K": [-0.4, -0.29, -0.17, -0.04], "900 K": [-0.66, -0.48, -0.3, -0.12]}, "conductivity_mass_in_electron_masses": {"300 K": [3.3, 3.3, 3.3, 3.7], "600 K": [5.4, 5.4, 5.5, 5.8], "900 K": [7.6, 7.6, 7.7, 8.0]}, "seebeck_mass_in_electron_masses": {"300 K": [7.8, 7.8, 7.8, 7.7], "600 K": [7.4, 7.4, 7.4, 7.3], "900 K": [6.8, 6.8, 6.8, 6.7]}, "highest_power_factor_over_relaxation_time_1e10_W_per_m_K2_s": {"300 K": 23, "600 K": 30, "900 K": 29}, "doping_at_that_power_factor_per_cm3": {"300 K": 1e+21, "600 K": 1e+21, "900 K": 1e+21}, "seebeck_coefficient_at_that_power_factor_microvolt_per_K": {"300 K": 175, "600 K": 250, "900 K": 288}, "gap_of_these_bands_eV": 3.12}, "ground_state": {"method": "r²SCAN", "program": "dft", "energy_above_hull_meV_per_atom": 0, "magnetic_order": "none"}, "notes_on_the_results": {"notes": ["The bands are r²SCAN's, corrected by a fit to HSE06's own levels at 34 k-points. Near the edges the fit misses a point that is left out of it by about 5 meV, on average.", "The bands have a gap of 3.12 eV, against a gap of 1.59 eV in r²SCAN with spin–orbit coupling.", "Within 0.3 eV of their top, the valence bands have maxima at X (3 valleys, shared by 2 bands) and at W (6 valleys, 0.28 eV lower). Valleys with a barrier of under 15 meV between them count as one.", "The highest power factor is sought among the dopings of 10¹⁷ to 10²¹ per cm³ that give the coefficient the carriers' own sign, and leave the Fermi level within 0.5 eV of the gap. At 300, 600 and 900 K it is still rising at one of those limits.", "The remaining notes are on the crystal's structure and ground state.", "Learned potentials relaxed some other structures of this formula and put them higher, and DFT didn't calculate them, so one may still be lower."], "on_the_method": {"known_error": "In our only tests with gaps over 1 eV in r²SCAN, on three oxides and TiCoSb, whose gaps reach 2.2 eV, it fell short of all 14 measured coefficients, typically by a third."}}, "run_times": {"this_property": ["r²SCAN+SOC single point with band energies, 3 runs (14 atoms, 4×4×4 k-mesh): from 9 s (bands at 16 k-points) to 11 s (bands at 40 k-points) on 16 vCPUs (AMD EPYC), summing to 30 s.", "r²SCAN+SOC single point with band energies (14 atoms, 4×4×4 k-mesh, bands at 4 k-points): 13 s on 4 vCPUs (AMD EPYC).", "Gaussian-process model of a hybrid's correction to the bands, 3 runs: 1 s each on 4 vCPUs (AMD EPYC), summing to 3 s.", "HSE06+SOC single point with band energies, 2 runs (14 atoms, 3×3×3 k-mesh, light settings): 81 s (bands at 12 k-points) and 93 s (bands at 18 k-points) on 16 vCPUs (AMD EPYC).", "BoltzTraP2, band interpolation and Boltzmann transport (14 atoms, 16 bands, 51 irreducible k-points): 7 s on 4 vCPUs (AMD EPYC).", "BoltzTraP2, band interpolation and search for valleys (14 atoms, 16 bands, 51 irreducible k-points): 2 s on 4 vCPUs (AMD EPYC).", "Together these used 56 vCPU-minutes."]}}